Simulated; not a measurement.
{"material": "amorphous SiO₂/largely crystalline HfO₂ with an oxide layer of 75% Nb and 25% Ta", "family": "dipole layers between amorphous silica and largely crystalline hafnia", "design": {"dopant": "Ta", "codopant": "Nb", "share": 75}, "added_cations_1e14_per_cm2": {"Nb": 5.44, "Ta": 1.81}, "method": "Learned potentials made this structure. NEP89 quenched the two films, and PET-MAD relaxed them, and then, with every mass set to 25 u, melted the middle of the stack at 5000 K, held it at 3200 K for 4.5 ps, cooled it to 1400 K in 9 ps and then to 100 K, and relaxed it. r²SCAN at 500 eV (PAW, Γ point, dipole correction) then relaxed it for up to 12 steps, towards 0.12 eV/Å. Atoms tagged 0 stayed where the potentials put them, and those tagged 2 moved as one body. The undoped stacks' and crystalline oxides' values were calculated beforehand in the DFT code, with the same PAW files. A threshold shift is the vacuum step of a blank, which is the same stack with a layer of HfO₂, less this stack's.", "check_against_measurements": "This method missed its check: for six elements, differences between mean shifts were 0.32 V off, where 0.25 was allowed and predicting no change gives 0.44. That supports a large change's direction, and not its size. The other quantities are unchecked. No measured shift was compared for Nb.", "limits": "There is no silicon channel, gate metal or fixed charge, and the layer was put at the interface by hand. The potentials have no explicit long-range electrostatics. PET-MAD's energies favour large dipoles more than r²SCAN's do, so it probably exaggerates differences between layers. The slab's free faces can set its gap. The melt's height is fixed by an assumed volume for each oxide, which the added thickness mostly repeats.", "note": "This is one small glass. Its step scatters from glass to glass by 0.6 to 1.2 V, depending on the layer, so only the mean of many is a prediction. A state's shares are as the DFT code divides it among the atoms, and another division would give other shares.", "zero_of_the_shifts": "The blank only adds HfO₂ to HfO₂, which should shift nothing, yet its vacuum step lies 0.26 ± 0.05 V from that of the stack with no layer, for an unknown cause. So the zero of these shifts is unsure by about that much, and those from the blank were mostly more negative than the measured ones.", "threshold_shift_of_all_cells_V": {"mean": -0.292, "standard_error": 0.065, "cells": 128, "mean_from_the_stack_with_no_layer": -0.027}, "r2SCAN": {"vacuum_step_hafnia_less_silica_eV": -1.117, "slab_gap_eV": 3.376, "highest_filled_state_shares": {"O": 0.94, "Si": 0.0, "Hf": 0.03, "Nb": 0.03, "Ta": 0.0}, "lowest_empty_state_shares": {"O": 0.31, "Si": 0.01, "Hf": 0.01, "Nb": 0.66, "Ta": 0.02}, "threshold_shift_V": -0.543, "largest_force_left_eV_per_angstrom": 0.108, "dopants": {"Nb": {"effective_coordination_number": 5.05, "oxygen_bond_angstrom": 1.943, "share_of_its_oxygens_on_Si": 0.19, "share_of_its_oxygens_on_Hf": 0.48}, "Ta": {"effective_coordination_number": 4.33, "oxygen_bond_angstrom": 1.906, "share_of_its_oxygens_on_Si": 0.1, "share_of_its_oxygens_on_Hf": 0.4}}, "Si_O_Si_bridges": 45, "oxygens_on_one_Si": 6, "O_O_bonds": 0}, "structure_from_the_learned_potentials": {"cell_angstrom": [10.5, 10.5, 30.0], "elements": "O O O O O O Si O O O O Si O Si O O O O O O Si Si O O O Si O O Si Si O O Si O O O Si Si O O O Si O Si O Si O O O O O Si Si Si O O Si Si O Si O Si O Si O O O Si O O O Si O Hf Hf O O Hf O Hf Hf O O Hf O O Hf O O O O O Hf Hf Hf O O O O O O Hf O Hf O O O Hf O Hf O Hf Hf Hf O O Hf O O O O O O Hf O O O O O O O O Hf O O O Hf Hf O O Hf Hf O O O Nb O Nb O Nb O O O Nb O O O O O Nb Nb O O O O O O O O Ta O Ta", "tags": "0111001010010010101010111001010000101100101101000110011100100100110111011222112211222222211111112221222212221112211111212111122211211221212221111111111111111111111111111111", "positions_angstrom": [[5.513, 0.102, 5.753], [9.624, 0.676, 10.099], [10.343, 6.49, 12.373], [6.28, 7.093, 10.512], [1.048, 9.253, 6.516], [4.401, 6.578, 8.641], [4.307, 3.506, 9.9], [0.268, 1.223, 5.711], [2.832, 10.361, 10.854], [9.171, 1.807, 7.698], [7.974, 6.078, 5.583], [3.39, 1.215, 11.601], [6.774, 4.021, 6.562], [9.333, 6.546, 8.325], [7.853, 0.398, 12.212], [2.059, 8.61, 8.83], [9.255, 8.857, 11.423], [5.366, 3.629, 8.643], [9.582, 6.771, 9.908], [2.837, 3.448, 9.203], [5.109, 7.669, 9.561], [8.251, 4.642, 6.362], [4.242, 4.71, 11.036], [7.558, 6.39, 12.702], [0.426, 7.557, 15.064], [6.03, 10.327, 8.767], [4.247, 4.987, 6.599], [6.266, 10.48, 10.333], [10.263, 1.562, 8.85], [2.498, 8.868, 10.356], [8.074, 7.434, 7.77], [4.642, 2.486, 6.344], [9.298, 1.867, 6.078], [9.106, 3.44, 5.64], [0.037, 0.344, 12.57], [2.879, 0.58, 6.252], [6.321, 10.323, 11.951], [0.987, 5.357, 12.557], [4.71, 0.629, 8.226], [7.489, 8.835, 5.656], [2.023, 2.162, 11.265], [4.408, 0.924, 6.636], [1.234, 8.211, 11.123], [1.199, 0.57, 13.658], [7.22, 0.104, 7.713], [3.881, 5.318, 12.519], [5.75, 8.758, 8.53], [9.016, 5.047, 7.751], [2.831, 7.26, 6.696], [1.178, 4.617, 11.127], [0.615, 1.717, 14.69], [1.318, 0.357, 6.632], [1.547, 7.996, 7.422], [1.576, 3.314, 10.255], [2.442, 6.119, 12.75], [1.927, 9.723, 14.261], [7.268, 7.373, 6.337], [4.265, 6.544, 7.019], [6.326, 8.778, 12.55], [5.257, 3.793, 7.031], [1.049, 0.831, 8.169], [6.291, 7.196, 12.124], [5.643, 7.14, 6.377], [7.098, 10.354, 6.101], [4.496, 2.14, 10.777], [3.945, 8.154, 10.584], [0.276, 7.023, 7.705], [9.308, 10.483, 11.551], [4.989, 6.471, 12.789], [0.237, 2.977, 9.431], [8.124, 0.929, 5.439], [10.226, 7.579, 11.172], [3.992, 7.724, 19.342], [0.55, 1.951, 24.13], [0.551, 7.206, 24.128], [5.803, 3.104, 24.551], [2.232, 8.324, 17.038], [5.682, 3.473, 18.832], [9.304, 8.356, 24.553], [9.301, 9.791, 23.024], [0.595, 0.904, 20.354], [9.406, 10.237, 20.929], [2.295, 8.354, 24.554], [7.55, 7.207, 24.133], [7.55, 0.702, 22.543], [4.05, 0.702, 22.541], [2.301, 4.54, 23.031], [5.801, 8.355, 24.561], [9.301, 5.913, 24.502], [9.069, 2.003, 19.784], [6.172, 7.277, 20.244], [3.199, 5.897, 15.66], [4.194, 6.088, 20.427], [2.38, 8.951, 18.918], [7.653, 0.69, 20.395], [9.104, 7.137, 20.315], [7.554, 3.428, 22.737], [4.051, 5.953, 22.546], [0.554, 5.945, 22.549], [8.907, 4.978, 15.527], [0.552, 3.419, 22.739], [4.05, 7.204, 24.132], [5.798, 0.664, 24.498], [2.299, 9.789, 23.023], [1.498, 7.618, 20.007], [0.55, 8.669, 22.73], [2.303, 5.912, 24.503], [5.802, 4.544, 23.027], [7.996, 8.953, 15.344], [4.034, 1.029, 20.418], [7.274, 9.888, 18.936], [5.8, 9.792, 23.029], [9.304, 4.542, 23.03], [2.39, 7.731, 15.25], [7.606, 4.53, 18.805], [6.335, 3.944, 14.588], [1.001, 1.403, 16.905], [5.766, 4.749, 20.812], [2.298, 3.101, 24.559], [6.795, 2.156, 17.583], [4.051, 3.427, 22.742], [4.298, 8.808, 14.9], [0.521, 4.882, 18.887], [2.34, 3.659, 19.244], [2.267, 2.216, 20.736], [9.299, 0.661, 24.497], [4.051, 8.675, 22.744], [0.55, 0.695, 22.545], [9.296, 4.61, 20.905], [0.782, 2.388, 18.75], [7.549, 5.954, 22.549], [2.832, 0.599, 16.236], [7.67, 5.842, 20.437], [9.301, 3.103, 24.556], [5.799, 5.913, 24.501], [2.367, 4.992, 20.852], [7.551, 1.958, 24.126], [0.309, 6.189, 20.453], [7.55, 8.676, 22.742], [2.299, 0.659, 24.495], [4.05, 1.954, 24.127], [9.468, 3.584, 18.613], [2.32, 10.14, 20.844], [5.846, 0.199, 15.472], [1.113, 0.029, 18.593], [7.511, 5.279, 14.289], [9.947, 2.924, 16.727], [9.74, 3.359, 14.708], [2.319, 3.284, 16.624], [5.714, 8.892, 19.276], [0.672, 4.38, 13.824], [4.477, 2.154, 14.996], [4.04, 4.877, 18.871], [9.747, 8.623, 16.128], [8.083, 2.073, 15.087], [3.91, 2.374, 18.868], [5.181, 3.834, 16.762], [6.47, 6.753, 15.155], [10.33, 10.381, 16.372], [3.878, 0.322, 14.78], [6.398, 2.184, 15.781], [4.193, 10.145, 18.91], [3.783, 4.171, 13.648], [2.733, 1.173, 13.221], [5.988, 1.993, 20.261], [9.54, 7.81, 17.631], [5.856, 8.338, 17.366], [4.92, 0.448, 12.56], [5.727, 10.006, 20.942], [6.175, 8.556, 15.597], [8.64, 3.864, 13.325], [3.678, 4.074, 15.616]]}, "structure_after_r2SCAN": {"cell_angstrom": [10.5, 10.5, 30.0], "elements": "O O O O O O Si O O O O Si O Si O O O O O O Si Si O O O Si O O Si Si O O Si O O O Si Si O O O Si O Si O Si O O O O O Si Si Si O O Si Si O Si O Si O Si O O O Si O O O Si O Hf Hf O O Hf O Hf Hf O O Hf O O Hf O O O O O Hf Hf Hf O O O O O O Hf O Hf O O O Hf O Hf O Hf Hf Hf O O Hf O O O O O O Hf O O O O O O O O Hf O O O Hf Hf O O Hf Hf O O O Nb O Nb O Nb O O O Nb O O O O O Nb Nb O O O O O O O O Ta O Ta", "tags": "0111001010010010101010111001010000101100101101000110011100100100110111011222112211222222211111112221222212221112211111212111122211211221212221111111111111111111111111111111", "positions_angstrom": [[5.513, 0.102, 5.753], [9.792, 0.66, 10.121], [10.516, 6.442, 12.43], [6.363, 7.057, 10.368], [1.048, 9.253, 6.516], [4.401, 6.578, 8.641], [4.316, 3.5, 9.876], [0.268, 1.223, 5.711], [2.77, 10.378, 10.703], [9.171, 1.807, 7.698], [7.974, 6.078, 5.583], [3.117, 1.31, 11.349], [6.774, 4.021, 6.562], [9.333, 6.546, 8.325], [8.165, 0.354, 12.184], [2.059, 8.61, 8.83], [9.442, 8.8, 11.377], [5.366, 3.629, 8.643], [9.643, 6.699, 9.914], [2.837, 3.448, 9.203], [5.136, 7.662, 9.543], [8.251, 4.642, 6.362], [4.38, 4.712, 10.954], [7.832, 6.153, 12.26], [1.022, 7.414, 14.964], [6.03, 10.327, 8.767], [4.247, 4.987, 6.599], [6.403, 10.461, 10.322], [10.263, 1.562, 8.85], [2.543, 8.825, 10.332], [8.074, 7.434, 7.77], [4.642, 2.486, 6.344], [9.298, 1.867, 6.078], [9.106, 3.44, 5.64], [0.375, 0.167, 12.535], [2.879, 0.58, 6.252], [6.687, 10.22, 11.916], [1.251, 5.381, 12.521], [4.71, 0.629, 8.226], [7.489, 8.835, 5.656], [1.784, 2.21, 11.174], [4.408, 0.924, 6.636], [1.368, 8.069, 11.123], [1.608, 0.405, 13.562], [7.22, 0.104, 7.713], [4.142, 5.298, 12.462], [5.75, 8.758, 8.53], [9.016, 5.047, 7.751], [2.831, 7.26, 6.696], [1.314, 4.758, 11.014], [1.08, 1.575, 14.577], [1.318, 0.357, 6.632], [1.547, 7.996, 7.422], [1.507, 3.424, 10.151], [2.718, 6.115, 12.704], [2.411, 9.582, 14.041], [7.268, 7.373, 6.337], [4.265, 6.544, 7.019], [6.748, 8.636, 12.449], [5.257, 3.793, 7.031], [1.049, 0.831, 8.169], [6.564, 7.077, 11.964], [5.643, 7.14, 6.377], [7.098, 10.354, 6.101], [4.391, 2.094, 10.733], [4.018, 8.2, 10.587], [0.276, 7.023, 7.705], [9.597, 10.41, 11.556], [5.246, 6.458, 12.688], [0.188, 3.053, 9.325], [8.124, 0.929, 5.439], [10.341, 7.475, 11.172], [4.918, 7.71, 18.958], [1.468, 1.934, 23.789], [1.468, 7.189, 23.787], [6.721, 3.087, 24.21], [2.909, 8.275, 16.831], [6.576, 3.489, 18.583], [10.222, 8.339, 24.212], [10.219, 9.774, 22.683], [1.46, 0.887, 20.062], [10.288, 10.194, 20.604], [3.213, 8.337, 24.213], [8.468, 7.19, 23.792], [8.468, 0.685, 22.202], [4.967, 0.685, 22.2], [3.218, 4.523, 22.69], [6.718, 8.338, 24.219], [10.218, 5.896, 24.16], [9.92, 1.988, 19.553], [7.091, 7.29, 19.868], [3.96, 5.928, 15.45], [5.049, 6.085, 20.076], [3.288, 8.939, 18.662], [8.527, 0.641, 20.065], [10.087, 7.124, 20.0], [8.472, 3.411, 22.395], [4.968, 5.936, 22.205], [1.471, 5.928, 22.207], [9.326, 4.825, 15.283], [1.47, 3.402, 22.398], [4.968, 7.187, 23.791], [6.715, 0.647, 24.157], [3.217, 9.772, 22.682], [2.547, 7.535, 19.79], [1.468, 8.652, 22.389], [3.221, 5.895, 24.161], [6.72, 4.528, 22.686], [8.626, 8.942, 14.873], [4.943, 1.014, 20.087], [8.164, 9.894, 18.548], [6.718, 9.775, 22.688], [10.222, 4.525, 22.689], [2.991, 7.69, 15.047], [8.476, 4.546, 18.515], [6.795, 3.835, 14.204], [1.551, 1.235, 16.704], [6.656, 4.774, 20.486], [3.216, 3.084, 24.218], [7.558, 2.084, 17.329], [4.968, 3.41, 22.401], [4.874, 8.814, 14.722], [1.432, 4.878, 18.551], [3.221, 3.599, 18.856], [3.169, 2.163, 20.38], [10.217, 0.644, 24.156], [4.969, 8.658, 22.402], [1.468, 0.678, 22.204], [10.21, 4.59, 20.542], [1.586, 2.345, 18.49], [8.467, 5.937, 22.208], [3.31, 0.603, 15.924], [8.578, 5.918, 20.088], [10.218, 3.086, 24.215], [6.716, 5.896, 24.16], [3.271, 4.927, 20.518], [8.468, 1.941, 23.785], [1.275, 6.147, 20.134], [8.467, 8.659, 22.401], [3.217, 0.642, 24.154], [4.967, 1.937, 23.786], [10.324, 3.622, 18.465], [3.237, 10.108, 20.523], [6.413, 0.182, 15.324], [1.903, -0.061, 18.346], [8.054, 5.071, 13.861], [10.609, 2.909, 16.539], [10.234, 3.248, 14.591], [3.139, 3.409, 16.58], [6.614, 8.888, 18.869], [1.131, 4.297, 13.712], [5.052, 2.134, 14.882], [4.925, 4.875, 18.541], [10.237, 8.491, 15.878], [8.683, 1.999, 14.805], [4.84, 2.361, 18.564], [6.038, 3.817, 16.5], [7.098, 6.693, 14.754], [10.838, 10.222, 16.313], [4.519, 0.308, 14.527], [7.0, 2.112, 15.582], [5.08, 10.141, 18.555], [4.145, 4.097, 13.514], [3.034, 1.131, 12.981], [6.883, 1.988, 19.995], [9.744, 7.593, 17.262], [6.684, 8.287, 16.994], [5.475, 0.332, 12.748], [6.634, 9.967, 20.59], [6.821, 8.464, 15.19], [9.205, 3.772, 13.03], [4.429, 4.107, 15.464]]}, "run_times": ["melt and quench of 2 cells with the learned potential PET-MAD, 64 runs (172 atoms): 2,526 to 6,703 s each on 4 vCPUs (AMD EPYC, Intel Xeon).", "r²SCAN relaxation, 128 runs (172 atoms): 105 to 1,336 s each on 16 vCPUs (AMD EPYC, Intel Xeon).", "HSE06 single point, 4 runs (172 atoms): 536 to 884 s each on 16 vCPUs (AMD EPYC)."]}